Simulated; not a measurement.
{"formula": "SrIrO3", "space_group": "Pnma", "property": "surface energy and work function", "of": {"face": "(1 0 0)", "termination": "half a plane of Ir2O2, with Sr at 0.25 Å, 2 O at 1.20 Å, 2 O at 1.67 Å, Sr at 2.62 Å and Ir2O2 at 2.83 Å beneath it as cut"}, "method": {"name": "r²SCAN on a slab", "program": "dft", "known_error": "In our r²SCAN tests on four faces of Fe and Ni, work functions were 0.25 to 1.0 eV too low, and Fe's mean surface energy matched measurement; other magnets' are untested."}, "notes": ["The slab was started in the crystal's magnetic order, and no other was tried at the face.", "The surface stress is rough: in our test on one face of a metal, it went from 0.8 to 1.9 N/m with the mesh and the thickness.", "The moments are sizes, for each element's outermost atoms, however deep those lie. Each is within a sphere whose radius is about 0.4 of its atom's shortest bond, so a change in that bond at the face changes the value by that alone.", "The cut leaves half of one plane on each side, and a face that ends in a whole plane can have very different values.", "The cut breaks 18.2 Sr–O (2.44 to 3.11 Å) and 13.6 Ir–O (2.02 to 2.03 Å) bonds per nm², for the two new faces together.", "The slab is bare and stoichiometric. A learned potential (PET-OMat) chose its cut and starting positions, from which r²SCAN relaxed it. A reconstruction may have been missed, and no other thickness was tried.", "The values leave out spin–orbit coupling.", "The remaining notes are on the crystal's structure and ground state.", "A real form can lie above another if it is made at high pressure or temperature. DFT can also misrank two forms, as r²SCAN puts rutile above anatase, and hcp Co above bcc.", "Without a U, r²SCAN can turn an insulating oxide or halide with moments into a metal.", "r²SCAN can give a metal moments that are too large, or that the real one lacks, and can choose the wrong order."], "caution": "Some of these results are doubtful; see the notes after them.", "structure": {"cell": {"a": 5.593, "b": 7.883, "c": 5.581}, "sites": [["Sr", "4c", 0.0381, 0.25, 0.4932], ["Ir", "4a", 0, 0, 0], ["O", "4c", 0.4876, 0.25, 0.5751], ["O", "8d", 0.208, 0.5386, 0.7078]], "relaxed_in": "r²SCAN", "starting_structure": "a calculated one from the Materials Project", "slab": {"atoms": 40, "thickness_A": 11.2, "surface_cell": {"a": 5.58, "b": 7.88, "gamma": 90.0}}}, "values": {"surface_energy_J_per_m2": 1.25, "work_function_eV": 3.86, "tensile_surface_stress_averaged_over_directions_N_per_m": 0.6, "outer_atoms_move_out_from_slab_middle_A": {"Ir": -0.38, "O": 0.9}, "moment_within_spheres_of_topmost_atoms_μB": {"Ir": 0.32}, "their_moment_within_spheres_in_the_crystal_μB": {"Ir": 0.46}}, "measured": ["Measured on SrIrO3 (orthorhombic perovskite, Pnma): work function 5.3 eV (film, XPS secondary electron cut-off)."], "ground_state": {"method": "r²SCAN", "program": "dft", "energy_above_hull_meV_per_atom": 50, "magnetic_order": "ferromagnetic"}, "notes_on_the_results": {"notes": ["Relaxing moves O atoms by up to 1.0 Å, so the values are of a face that has rearranged, and may no longer end as it was cut.", "Another cut of this face, which the learned potential puts about as low or lower, wasn't calculated to the end or failed a check.", "The remaining notes are on the crystal's structure and ground state.", "The crystal lies 50 meV per atom above another structure of this formula, one built by analogy with a form of CaIrO₃, in space group Cmcm.", "The moments vanish in a run with spin–orbit coupling, so the magnetic order that is given may exist only without it."]}, "run_times": {"this_property": ["The learned potential PET-OMat, first guess at the structure, which DFT may not use (20 atoms): 10 s on 4 vCPUs (AMD EPYC).", "The learned potential PET-OMat, screening and relaxations of candidate slabs, 4 runs (at most 96 atoms): from 1.7 min (1 face) to 4.9 min (12 faces) on 16 vCPUs (Intel Xeon), summing to 10 min.", "r²SCAN relaxation in a fixed cell, 6 runs (40 atoms, spin-polarised, cell with vacuum): from 14 min (35 k-points, 7 steps) to 30 min (35 k-points, 15 steps) on 16 vCPUs (AMD EPYC), summing to 2.0 h.", "r²SCAN single point, 9 runs (spin-polarised): from 76 s (20 atoms, 840 k-points) to 6.6 min (40 atoms, 70 k-points, cell with vacuum) on 16 vCPUs (AMD EPYC), summing to 34 min.", "Together these used 44 vCPU-hours.", "These runs were for 6 cuts of its faces together."]}}